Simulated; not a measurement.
{"formula": "CuCoCrO4", "space_group": "P4_122", "property": "lattice thermal conductivity", "of": {"temperature_K": 300}, "method": {"name": "the phonons' Boltzmann equation with three-phonon, four-phonon and isotope scattering but none by spins, and wave-like tunnelling between branches, on forces from r²SCAN+U", "program": "The DFT code, phono3py 4.13 and FourPhonon 1.3, with our own scripts for the force constants", "known_error": "In our test of r²SCAN near 300 K on 44 crystals that are bonded in three dimensions, it lay typically 13% above single crystals' measured values and 50% above polycrystals', and one in ten was off by a factor of 2. None of those was a metal or a magnet, or held hydrogen."}, "notes": ["The crystal is taken as perfectly ordered, and any mixing of its elements on one kind of site, as in a solid solution, would usually lower the conductivity, and greatly if their masses differ widely.", "The conductivity is a mean over directions, for the perfect lattice as it is at 0 K, whether or not that survives to this temperature.", "The force constants were fitted to the forces in 50 randomly displaced supercells, without the long-range forces of Born charges, for which the crystal's gap in r²SCAN+U is too narrow.", "The forces are those of the ferrimagnetic state that was calculated, at 0 K. Heat that the spins carry is left out, and so is their scattering of phonons. That scattering would lower the lattice's part, above all where the spins are disordered. In our test at 300 K, MnF₂, MnO and MnTe, and NiO and Fe₂O₃ with a U, came out at 0.7 to 1.4 times their measured conductivities, but Cr₂O₃ at 3.4 times.", "The strongest bonds set the cubic forces' share, which says little of a loosely held atom.", "The carriers' medians are weighted by the heat that each mode carries, and that of the free path needn't be the product of the other two. These medians follow whichever modes still carry the heat, so more scattering can raise them.", "Branches are counted from the lowest at each wavevector.", "The phonons' mesh has 245 wavevectors, and a listed mode's share of the heat is that of all its equivalent wavevectors together. The modes nearest Γ also stand for the longer waves that the mesh misses, so their shares, and those of the lowest frequencies, depend on the mesh.", "Tunnelling between branches is in the conductivity, and is left out of the shares of the heat and of the medians.", "The heat capacity and the diffusivity too are the vibrations' alone.", "Wavevectors q are in the reciprocal axes of the conventional cell.", "The remaining notes are on the crystal's structure and ground state.", "r²SCAN binds monovalent Cu in oxides too weakly against divalent Cu and the metal, by about 0.1 eV for each Cu atom in our test against measurement. So it makes Cu₂O unstable against CuO and Cu, though the real one is stable.", "r²SCAN+U can choose the wrong magnetic order, or give one to a crystal that really has none."], "caution": "The crystal's structure or ground state is in some doubt; see the notes after the results.", "values": {"conductivity_W_per_m_K": 7.3, "conductivity_by_axis_W_per_m_K": {"a": 7.7, "b": 7.7, "c": 6.5}, "isotopically_pure_conductivity_W_per_m_K": 7.3, "conductivity_in_100_nm_grains_W_per_m_K": 4.3, "conductivity_by_axis_within_one_100_nm_grain_W_per_m_K": {"a": 4.6, "b": 4.6, "c": 3.9}, "frequency_below_which_heat_is_carried_in_100_nm_grains_cm-1": {"50%": 131, "90%": 318}, "percent_of_heat_by_the_lowest_three_branches_in_100_nm_grains": 35, "lattice_thermal_diffusivity_mm2_per_s": 2.3, "isochoric_heat_capacity_MJ_per_m3_K": 3.1, "heat_carriers": {"median_free_path_nm": 48, "median_speed_km_per_s": 3.7, "median_lifetime_ps": 14, "percent_of_heat_capacity_that_carries_half_the_heat": 0.31}, "frequency_below_which_heat_is_carried_cm-1": {"50%": 58, "90%": 277}, "percent_of_heat_by_frequency_cm-1": {"0 to 50": 48, "50 to 100": 16, "100 to 150": 16, "150 to 200": 3, "200 to 250": 6, "250 to 300": 4, "300 to 350": 3, "over 350": 4}, "percent_of_heat_by_branch": {"1": 16, "2": 39, "3": 6, "4": 0, "5": 6, "6": 2, "7 to 84": 31}, "modes_that_carry_the_most_heat": [{"branch": 2, "at": "q = (1/7, 0, 0)", "equivalent_wavevectors": 4, "frequency_cm-1": 32, "speed_km_per_s": 3.9, "lifetime_ps": 160, "percent_of_heat": 16.3}, {"branch": 2, "at": "q = (1/7, 0, 1/5)", "equivalent_wavevectors": 8, "frequency_cm-1": 45, "speed_km_per_s": 3.7, "lifetime_ps": 58, "percent_of_heat": 9.7}, {"branch": 1, "at": "q = (1/7, 0, 0)", "equivalent_wavevectors": 4, "frequency_cm-1": 30, "speed_km_per_s": 3.7, "lifetime_ps": 70, "percent_of_heat": 6.5}, {"branch": 2, "at": "q = (0, 0, 1/5)", "equivalent_wavevectors": 2, "frequency_cm-1": 34, "speed_km_per_s": 3.7, "lifetime_ps": 90, "percent_of_heat": 4.7}, {"branch": 1, "at": "q = (0, 0, 1/5)", "equivalent_wavevectors": 2, "frequency_cm-1": 32, "speed_km_per_s": 3.8, "lifetime_ps": 57, "percent_of_heat": 3.0}, {"branch": 3, "at": "q = (0, 0, 1/5)", "equivalent_wavevectors": 2, "frequency_cm-1": 50, "speed_km_per_s": 5.2, "lifetime_ps": 22, "percent_of_heat": 2.3}, {"branch": 2, "at": "q = (2/7, 0, 0)", "equivalent_wavevectors": 4, "frequency_cm-1": 63, "speed_km_per_s": 4.0, "lifetime_ps": 28, "percent_of_heat": 2.1}, {"branch": 3, "at": "q = (1/7, 0, 0)", "equivalent_wavevectors": 4, "frequency_cm-1": 59, "speed_km_per_s": 6.4, "lifetime_ps": 7.6, "percent_of_heat": 2.1}], "heat_capacity_weighted_anharmonic_linewidth_percent_of_frequency": 2.2, "cubic_forces_at_classical_thermal_displacements_percent_of_harmonic": 14, "four_phonon_percent_of_heat_carrying_phonons_scattering": 10, "tunnelling_percent_of_conductivity": 9}, "structure": {"cell": {"a": 5.944, "c": 7.651}, "sites": [["Cu", "4c", 0.2475, 0.2475, 0.375], ["Co", "4a", 0, 0.2453, 0], ["Cr", "4b", 0.5, 0.2431, 0], ["O", "8d", 0.034, 0.2432, 0.751], ["O", "8d", 0.2447, 0.4589, 0.0054]], "relaxed_in": "r²SCAN+U (U = 2.3 eV on Co and 1 eV on Cr)", "starting_structure": "a calculated one from the Open Quantum Materials Database"}, "ground_state": {"method": "r²SCAN+U", "program": "dft", "energy_above_hull_meV_per_atom": 39, "magnetic_order": "ferrimagnetic", "kind_of_order_is_decided_in_this_method": false}, "notes_on_the_results": {"notes": ["The conductivity would be 13% higher without four-phonon scattering, and unchanged in the relaxation-time approximation.", "Our own correction for the longest sound waves, which phono3py's mesh samples poorly, gives 18% of the conductivity.", "The grains' walls are taken to scatter every phonon. The conductivity in grains includes 0.62 W/(m K) of tunnelling, which was calculated again with the walls' scattering added to the modes' widths. The values by axis within one grain include tunnelling.", "Tunnelling isn't calculated again for the mean values without four-phonon scattering and with one isotope of each element, but is held at 0.62 W/(m K).", "By the fitted force constants, the lowest optical mode at Γ is 86 cm⁻¹, moving the atoms mostly along c, with 70% of its kinetic energy on Cu and 13% on O; and the lowest mode of the waves that double the cell, at M, is 66 cm⁻¹, moving the atoms mostly along c, with 88% of its kinetic energy on Cu. A mode can be low because its atoms are heavy, so these shares needn't show which atom is held most loosely.", "A separate calculation of its harmonic spectrum, by frozen waves, found no imaginary mode at its own wavevectors.", "The remaining notes are on the crystal's structure and ground state.", "One compound that might be among its lowest competing phases, Cu₅Co₁₉O₃₂ (structure by analogy, space group R3m, with 56 atoms in its primitive cell), went uncalculated, so the energy above the hull may be too low.", "The magnetic order is undecided, since the states that were compared may fill their orbitals differently.", "The crystal has moments on Cu, which has no U, and in our tests on such compounds so narrow a gap in r²SCAN+U was typically a seventh of HSE06's."]}, "run_times": {"this_property": ["Drawing of randomly displaced supercells: 4 s on 4 vCPUs (AMD EPYC).", "r²SCAN+U single point, 51 runs (spin-polarised): from 6.2 min (84 atoms, 3×3×3 k-mesh) to 36 min (140 atoms, 24 k-points) on 16 vCPUs, summing to 14 h.", "r²SCAN+U single point, 3 runs (140 atoms, spin-polarised): from 29 min (18 k-points) to 69 min (36 k-points) on 32 vCPUs (Intel Xeon), summing to 2.6 h.", "phono3py and FourPhonon, phonon Boltzmann transport with three-phonon scattering and randomly sampled four-phonon processes, after a fit of force constants to given forces (28 atoms, 245 three-phonon q-points): 4.7 min on 16 vCPUs (AMD EPYC).", "Together these used 314 vCPU-hours."]}}